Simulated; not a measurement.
{"formula": "LiSr2ReN4", "space_group": "P2_1/m", "property": "orbital make-up of the electronic states", "method": {"name": "r²SCAN, with Löwdin's projections of the states", "program": "our DFT code", "known_error": "In our tests on 61 crystals, our DFT code and VASP agreed within 0.05 eV on a centre and 1 point on a share nine times in ten, but another choice of orbitals often changes a share by 10 to 60% of itself, and typically moves a centre by 0.1 eV, or by 0.3 for an early metal's d and 0.7 for a metal's p."}, "notes": ["Our DFT code projects the states on free atoms' orbitals, made orthogonal by Löwdin's method, and our own script averages over energy, so counts and shares are approximate.", "A shell's centre is the mean energy of the middle 80% of its filled states, over all its element's atoms, and its marks are the means around their 10% and 90% points. Its count includes its share of the bonds, so a formally empty shell has one too.", "What a shell has below the lowest energy that is counted, as in the 2s bands of N, O and F, is left out, so its count can be short.", "Energies are from the valence-band top, and states are counted down to −12 eV. A shell may have gaps between its marks, so its centre is a mean and needn't be a level. Weight in a distant band can pull a mark far out, and the centre too.", "The shares of the highest filled and the lowest empty state are means over any states that are degenerate with them. Those within 0.3 eV can differ, since a flatter band nearby can outweigh that state.", "The rest of the states lies in shells that aren't named, such as most elements' outer s, or in no orbital, as between the atoms. Most metals' empty p shells aren't projected on, so their neighbours' counts and shares take in part of that weight.", "The empty d shell of Sr is projected on for the shares, and not for the counts.", "The d shell of Sr is wide enough to take in part of the neighbours' states, so its weight in the filled states can be too high.", "These states are calculated without spin–orbit coupling, which would split Re 5d.", "The remaining notes are on the crystal's structure and ground state.", "The gap in r²SCAN is typically 20 to 30% too narrow, by our tests."], "structure": {"cell": {"a": 6.167, "b": 5.852, "c": 6.888, "beta": 106.51}, "sites": [["Li", "2e", 0.1904, 0.25, 0.3106], ["Sr", "2e", 0.7175, 0.25, 0.4311], ["Sr", "2e", 0.7614, 0.25, 0.9432], ["Re", "2e", 0.2168, 0.25, 0.798], ["N", "2e", 0.3817, 0.25, 0.0625], ["N", "2e", 0.3994, 0.25, 0.6283], ["N", "4f", 0.0302, 0.0054, 0.7482]], "relaxed_in": "r²SCAN", "starting_structure": "a calculated one from the Materials Project"}, "values": {"filled_shells": {"Re 5d": {"electrons_per_atom": 4.3, "centre_eV": -4.1, "lower_mark_eV": -4.6, "upper_mark_eV": -3.6}, "N 2p": {"electrons_per_atom": 4.3, "centre_eV": -2.08, "lower_mark_eV": -4.3, "upper_mark_eV": -0.5}}, "shares_within_0.3_eV_of_the_valence_band_top_percent": {"N 2p": 93, "Sr 4d": 4, "the rest": 3}, "shares_within_0.3_eV_of_the_conduction_band_bottom_percent": {"Re 5d": 39, "Sr 4d": 31, "N 2p": 20, "the rest": 10}, "shares_of_the_highest_filled_state_percent": {"N 2p": 96, "Sr 4d": 2, "the rest": 2}, "shares_of_the_lowest_empty_state_percent": {"Re 5d": 41, "Sr 4d": 31, "N 2p": 18, "the rest": 10}}, "ground_state": {"method": "r²SCAN", "program": "our DFT code", "energy_above_hull_meV_per_atom": 0, "magnetic_order": "none"}, "run_times": {"this_property": ["Our DFT code, r²SCAN single point with density of states, 2 runs (16 atoms, 100 k-points, 900-point k-mesh for the density of states): 29 to 31 s each on 16 vCPUs (AMD EPYC).", "Of these, the runs added for the analysis of the shells (methods run: r²SCAN) used 7.7 vCPU-minutes.", "Of these, the runs added for the analysis of the band edges (methods run: r²SCAN) used 8.3 vCPU-minutes.", "A calculation may also rest on runs that weren't added for it."]}}